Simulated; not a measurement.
{"property": "XPS core-level shifts at a defect", "host": "wurtzite GaN", "formula": "GaN", "space_group": "P6_3mc", "defect": "As on a site of Ga", "symbol": "As_Ga(+2)", "charge": 2, "series": ["Core-level shifts of the host's atoms around a guest on a site of Ga in wurtzite GaN"], "method": "Every value is calculated by DFT, and not measured, in the plane-wave PAW program VASP 6.6.1. The cell has 156 sites, on a lattice from r²SCAN in our DFT code, with one mean-value k-point, a cutoff of 410 eV, a finer grid for the density than usual and the PAW files As_GW, Ga_d_GW and N. The start is the lowest state of this charge in an earlier search of many sites, shapes and spins, in r²SCAN and HSE06. Its relaxation is in the meta-GGA r²SCAN, as a closed shell. That state's bonds, charges and core levels are used to choose at most three atoms, within 5.5 Å of the defect. On that structure, r²SCAN, the screened hybrid HSE06 and the GGA PBEsol give each one's binding energy as the difference of two total energies (ΔSCF), without and with a whole core hole. Its electron leaves the cell, the valence electrons relax, and the atoms and the other core electrons are held. The hole has no spin, and there is no spin–orbit coupling. Such an energy holds a constant of the PAW file, so only its shift is given, from a reference in the same supercell. Our own code aligns each cell with the perfect one by its far atoms' core levels, and takes out the potential of a charged defect's images, as Kumagai and Oba's point charges (Phys. Rev. B 89, 195205) in the crystal's calculated static permittivity. Bader charges are from critic2, with the smooth valence density summed in the whole density's basins, so they can differ from all-electron ones. The warm-ups start from neutral atoms' density, which in a charged cell draws a harmless warning from VASP's mixer (BRMIX).", "definitions": "A positive shift is to a higher binding energy. It's that between two peaks of one sample, with one Fermi level, in the limit of few defects. A defect that moves the Fermi level also moves all the peaks together, which isn't counted. A charged defect's own potential is counted, with no screening by free carriers or by a nearby defect of the other sign. The initial-state part is from the Kohn–Sham core level in the ground state, and the screening part is the rest, which is negative where the electrons screen the hole better than at the reference. The final state is the one that an SCF with a closed shell reached, and there are no satellites, widths or intensities. Few atoms lie beside a dilute defect, so a shift doesn't show that its peak could be seen. A small v is a vacancy.", "lab_check": "This method missed its lab check, whose mark was a mean miss of 25%. On 36 shifts of a host's atom with one or two known bonds changed, r²SCAN's mean miss was 0.63 eV, or 56% of the measured shifts' mean size (59% in HSE06 and 52% in PBEsol). Of the 34 that were measured at 0.3 eV or more, it gave 33 the right sign and 1 almost no shift, but it gave the smaller shift of Si–H in silicon the wrong sign. All are lines of O, C, Si, Ge or As, so no metal's line was checked, and none was measured at a lone defect in a bulk crystal. They are of the same bond at a surface, at an interface or in a film, where its strain, screening and charge differ. Our shift was too large in 13 of the 14 where our defect was charged (mostly O–H), and too small in 15 of the 22 where it was neutral. On 6 shifts between two forms of a guest, mostly in heavily doped or implanted samples, r²SCAN's mean miss was 2.55 eV (89%), with every sign right. Most of that miss is from two shifts in SiO₂ between forms of opposite charge, which it made about 2.5 times too large.", "known_error": "In our tests in r²SCAN, a cell about twice as large moved 35 shifts at 16 charged defects by a mean 0.02 eV (1.5% of their mean size) and at most 0.08, and 12 shifts at 6 neutral ones by a mean 0.04 eV (6%) and at most 0.15, at a deep defect in silicon. A cutoff of 600 eV with harder PAW files for the light elements moved 20 shifts by a mean 0.01 eV (0.7%). Like atoms' core levels in the perfect cells differ by up to 0.04 eV, and mostly by under 0.01, so a shift of under 0.1 eV means little. Searching 47 defects again, with three times the random moves, found a state that was over 0.1 eV lower at 5 of their 154 stable charges (3%), all in oxides.", "notes": ["As's own line isn't given, as this defect is the reference for As's other forms in this crystal."], "lines": [{"line": "N 1s", "atom": "N2", "which": "the N whose bonds the defect changes most, or one of several such, which is on or near a site of its own, 1.8 Å from the nearest part of the defect", "neighbours_in_r²SCAN": "1 As at 1.83 Å and 3 Ga at 2.04 to 2.05 Å", "Bader_charge_in_r²SCAN_e": -1.52, "against": "the line of N in the perfect crystal", "shift_eV": {"r²SCAN": 1.86, "HSE06": 1.91, "PBEsol": 1.76}, "agreement_between_methods": "The three methods agree on the sign. They span 0.15 eV, or 8% of their mean size.", "parts_in_r²SCAN_eV": {"initial_state": 1.94, "screening": -0.08}, "alignment_and_images_included_in_r²SCAN_eV": 0.67, "reference_sites_in_r²SCAN": [{"neighbours": "4 Ga at 1.95 Å", "Bader_charge_e": -1.61}]}, {"line": "Ga 2p", "atom": "Ga13", "which": "of the Ga at and around the defect, the one with the largest initial-state shift, which is on or near a site of its own, 3.2 Å from the nearest part of the defect", "neighbours_in_r²SCAN": "4 N at 1.92 to 2.04 Å", "Bader_charge_in_r²SCAN_e": 1.62, "against": "the line of Ga in the perfect crystal", "shift_eV": {"r²SCAN": 0.96, "HSE06": 0.98, "PBEsol": 0.94}, "agreement_between_methods": "The three methods agree on the sign. They span 0.04 eV, or 4% of their mean size.", "parts_in_r²SCAN_eV": {"initial_state": 0.96, "screening": 0.0}, "alignment_and_images_included_in_r²SCAN_eV": 0.64, "reference_sites_in_r²SCAN": [{"neighbours": "4 N at 1.95 Å", "Bader_charge_e": 1.61}]}], "structure_in_r²SCAN": {"shape": "One As lies on a 4-fold site of Ga, with 4 N at 1.83 to 1.84 Å.", "largest_force_eV_per_Å": 0.02, "triplet_above_the_closed_shell_at_this_structure_and_k_point_eV": 3.03, "nearest_and_most_shifted_atoms": {"columns": "atom, x, y and z (Å from the defect's middle), Bader charge (e), and initial-state shift (eV; Ga 2p and N 1s) from its own site in the perfect crystal, or for one of the defect's own atoms from its reference", "rows": ["As1 0.000 0.000 0.000 +2.10 –", "N2 1.494 0.863 -0.602 -1.52 +1.94", "N3 -1.494 0.862 -0.602 -1.52 +1.94", "N4 0.000 -1.727 -0.602 -1.52 +1.94", "N5 0.001 0.000 1.836 -1.52 +1.92", "Ga6 1.634 0.943 2.598 +1.62 +0.96", "Ga7 -1.633 0.942 2.599 +1.62 +0.96", "Ga8 0.001 -1.887 2.599 +1.62 +0.96", "Ga9 -3.214 -0.034 0.024 +1.62 +0.96", "Ga10 3.215 -0.034 0.022 +1.62 +0.96", "Ga11 1.635 -2.770 0.022 +1.62 +0.96", "Ga12 -1.585 0.915 -2.646 +1.62 +0.94", "Ga13 1.579 2.803 0.023 +1.62 +0.96", "Ga14 1.586 0.914 -2.646 +1.62 +0.94", "Ga15 -1.581 2.802 0.024 +1.62 +0.96", "Ga16 -0.001 -1.833 -2.645 +1.62 +0.95", "Ga17 -1.636 -2.772 0.024 +1.62 +0.96"]}, "primitive_cell_Å": ["3.1839 0.0000 0.0000", "-1.5920 2.7574 0.0000", "0.0000 0.0000 5.1846"], "supercell_matrix": [[3, -1, 1], [-2, -3, 2], [1, -2, -2]], "nearest_image_Å": 12.6}, "run_times": ["r²SCAN relaxation in VASP, with core levels and a triplet's single point (156 atoms): 820 s on 16 vCPUs (Intel Xeon).", "r²SCAN relaxation of the perfect cell in VASP, with core levels (156 atoms): 701 s on 16 vCPUs (AMD EPYC).", "r²SCAN single point in VASP, and its Bader charges in critic2, 2 runs (156 atoms): 484 to 605 s each on 16 vCPUs (AMD EPYC).", "r²SCAN single points without a core hole and with each, in VASP, from a semilocal warm-up, 3 runs (156 atoms): 970 to 1,509 s each on 16 vCPUs (AMD EPYC).", "HSE06 single point without a core hole, in VASP, from a semilocal warm-up, 2 runs (156 atoms): 2,065 to 3,015 s each on 16 vCPUs (AMD EPYC).", "HSE06 single point with a core hole, in VASP, from a semilocal warm-up, 4 runs (156 atoms): 1,786 to 3,153 s each on 16 vCPUs (AMD EPYC, Intel Xeon).", "PBEsol single points without a core hole and with each, in VASP, from a semilocal warm-up, 3 runs (156 atoms): 486 to 920 s each on 16 vCPUs (AMD EPYC).", "PBEsol single point without a core hole, in VASP, from a semilocal warm-up (156 atoms): 181 s on 16 vCPUs (Intel Xeon)."]}